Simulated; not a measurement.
{"reaction": "Ge(OiPr)4 → Ge(OiPr)3 + OiPr", "what": "Loss of OiPr from tetraisopropoxygermane as a radical, in the gas", "ligands": {"OiPr": "isopropoxo"}, "about": "Each species is calculated as one uncharged molecule in vacuum, in its lowest form found, whatever its form in a real solid, liquid or vapour. Molecules are chosen to fill series, and some have never been made.", "series": ["Loss of OiPr from M(OiPr)4 as a radical, in the gas", "Loss of X from Ge(OiPr)3X as a radical, in the gas", "Loss of X from GeX4 as a radical, in the gas", "Loss of OiPr from Ge(OiPr)3Z as a radical, in the gas", "Loss of OiPr from Ge(OiPr)Z3 as a radical, in the gas", "Loss of OiPr from Ge(OiPr)ₙ(NMe2)₄₋ₙ as a radical, in the gas", "Loss of OiPr from Ge(OiPr)ₙCl₄₋ₙ as a radical, in the gas"], "method": {"program": "The DFT code, in Gaussian basis sets, with all electrons and scalar relativity (X2C).", "structures": "Shapes, conformers and spins were searched with the learned potential OrbMol-v2. The lowest few of each spin were then relaxed in PBE0-D3(BJ), which also gave the harmonic vibrations. That used x2c-TZVPPall on C and H, and the energies' basis on other atoms.", "energies": "Single points on those structures, each with a search for lower electronic states, in x2c-TZVPPall (quadruple zeta from K on) with added diffuse functions, and with no counterpoise correction. Open shells are unrestricted, and so is a singlet where that lowers it. Each species has the spin that is lowest in ωB97M-V, which is the main method. ωB97M(2) is a double hybrid.", "thermal_terms": "An ideal gas at 1 bar, of rigid rotors with PBE0-D3(BJ)'s unscaled harmonic vibrations. The entropy of modes under about 100 cm⁻¹ is damped by Grimme's formula. Only one conformer counts, so entropies and free energies of floppy molecules are rough. All the methods share these terms, and the spin–orbit shift.", "charges_and_bond_orders": "Intrinsic charges and spin populations come from the DFT code's own form of intrinsic atomic orbitals, and bond orders are Wiberg–Mayer indices in similar orbitals.", "spin_orbit_coupling": "Only degenerate radicals' first-order lowering is counted, from their PBE0 orbitals, or for a free atom from the DFT code's built-in PBE atom."}, "check_against_measurements": "This reaction counts as unchecked, as the check had too few cases like it. On 36 measured main-group bond enthalpies (nearly all to H, halogens or alkyls, and none of them to Ga or In), ωB97M-V is off by a mean of 10 kJ/mol (3.1%), and passes the marks that were set beforehand.", "check_of_the_search": "Of 139 random reactions that were searched again, with 2.5 times the effort and other random starts, 0 of 263 species and 2 of 32 saddles came out over 4 kJ/mol lower. The largest fall in a barrier was 41 kJ/mol (13%). The reaction enthalpies moved by a mean of 0.1 kJ/mol (0.04%). That leaves out 1 whose repeat hadn't ended.", "products_less_reactants": {"enthalpy_at_298_K_kJ_per_mol": {"ωB97M-V": 391.3, "PBE0-D3(BJ)": 371.8, "r²SCAN-D4": 362.0, "ωB97M(2)": 402.1}, "agreement": "The 4 values agree on its sign. They span 40 kJ/mol, or 10% of ωB97M-V's.", "its_parts_kJ_per_mol": {"ωB97M-V electronic energy": 404.5, "spin–orbit shift": 0.0, "PBE0-D3(BJ) zero-point energy": -14.4, "heating to 298 K": 1.2}, "PBE0-D3(BJ)_entropy_at_298_K_J_per_mol_K": 216, "ωB97M-V_Gibbs_energy_at_1_bar_kJ_per_mol": {"298 K": 327, "500 K": 281, "700 K": 235}, "D3(BJ)_dispersion's_part_of_PBE0's_value_kJ_per_mol": 18.1}, "the_broken_bond_in_PBE0-D3(BJ)": {"ligand": "OiPr", "distances_Å": {"Ge–O": 1.751}, "bond_order": 0.78, "relaxed_force_constant_N_per_m": 404, "ligand's_intrinsic_charge_e": -0.41, "ligand's_Bader_charge_e": -0.62, "electronic_energy_to_part_the_unrelaxed_fragments_kJ_per_mol": 400, "their_relaxation_afterwards_kJ_per_mol": {"the rest": -9, "the ligand": -7}}, "ceilings_on_the_rate": {"method": "A rough ceiling, as no path was searched: the equilibrium constant, times the rate at which the two products would rejoin if every collision of hard spheres 5 Å across did so, and at most kT/h. A barrier to rejoining, a change of spin or the need to line up makes the real rate lower, perhaps by powers of ten. It's the forward rate alone, in the high-pressure limit, so a small molecule at a reactor's pressure can be far slower, and a surface far faster. The rates aren't checked against measurements, and an error of 10 kJ/mol changes one 8-fold at 300 °C. The methods share their entropies, whose error can be tenfold too, and isn't in the spread.", "200 °C": {"log10_of_the_rate_per_s": {"ωB97M-V": -21.9, "PBE0-D3(BJ)": -19.8, "r²SCAN-D4": -18.7, "ωB97M(2)": -23.1}, "spread_across_methods_in_powers_of_ten": 4.4, "in_ωB97M-V": {"set_by": "the products' parting", "ΔH_kJ_per_mol": 390, "log10_of_the_prefactor_of_exp(−ΔH/RT)_per_s": 21.1}}, "300 °C": {"log10_of_the_rate_per_s": {"ωB97M-V": -14.4, "PBE0-D3(BJ)": -12.6, "r²SCAN-D4": -11.7, "ωB97M(2)": -15.4}, "spread_across_methods_in_powers_of_ten": 3.7, "in_ωB97M-V": {"set_by": "the products' parting", "ΔH_kJ_per_mol": 389, "log10_of_the_prefactor_of_exp(−ΔH/RT)_per_s": 21.1}}, "400 °C": {"log10_of_the_rate_per_s": {"ωB97M-V": -9.1, "PBE0-D3(BJ)": -7.6, "r²SCAN-D4": -6.8, "ωB97M(2)": -9.9}, "spread_across_methods_in_powers_of_ten": 3.1, "in_ωB97M-V": {"set_by": "the products' parting", "ΔH_kJ_per_mol": 388, "log10_of_the_prefactor_of_exp(−ΔH/RT)_per_s": 21.1}}}, "species": [{"species": "Ge(OiPr)4", "name": "tetraisopropoxygermane", "formula": "C12H28GeO4", "spin": "singlet", "starts_relaxed": {"by the learned potential": 48, "by DFT, until clearly higher": 2}, "in_PBE0-D3(BJ)": {"bonds_to_the_centre": [{"ligand": "OiPr", "count": 4, "distances_Å": {"Ge–O": 1.751}, "bond_order": 0.78, "relaxed_force_constant_N_per_m": 404, "ligand's_intrinsic_charge_e": -0.41}], "angles_degrees": {"O–Ge–O": [106, 117]}, "centre's_charge_e": {"intrinsic": 1.63, "Bader": 2.49}, "dipole_moment_D": 0.02, "highest_filled_level_eV": -7.81, "orbital_gap_eV": 7.57, "zero_point_energy_kJ_per_mol": 1035.5, "entropy_at_298_K_J_per_mol_K": 668, "strongest_harmonic_infrared_bands_[cm⁻¹,km/mol]": [[707, 146], [1008, 579], [1151, 482], [3048, 123], [3129, 251]], "atoms_Å": "Ge 0.000 0.000 0.000; C -3.332 -0.673 2.160; C -2.529 -0.711 0.879; C -2.607 -2.059 0.191; O -1.180 -0.397 1.231; H -2.963 -1.427 2.858; H -3.250 0.305 2.635; H -4.386 -0.874 1.957; H -2.903 0.060 0.196; H -2.017 -2.069 -0.727; H -3.641 -2.296 -0.068; H -2.226 -2.842 0.850; C 1.279 -2.962 0.873; C 1.793 -2.096 -0.259; C 2.417 -2.911 -1.369; O 0.728 -1.347 -0.849; H 2.096 -3.536 1.316; H 0.525 -3.659 0.502; H 0.825 -2.356 1.659; H 2.538 -1.396 0.137; H 1.683 -3.604 -1.785; H 3.263 -3.488 -0.991; H 2.771 -2.261 -2.170; C -1.429 1.664 -3.379; C -0.323 1.085 -2.528; C 0.912 1.964 -2.512; O -0.855 0.931 -1.211; H -2.305 1.014 -3.363; H -1.721 2.646 -3.000; H -1.099 1.776 -4.413; H -0.050 0.096 -2.914; H 1.308 2.083 -3.522; H 0.666 2.952 -2.115; H 1.697 1.532 -1.889; C 0.408 2.990 1.404; C 1.047 1.712 1.911; C 2.370 1.965 2.597; O 1.308 0.812 0.832; H 1.069 3.484 0.690; H -0.542 2.787 0.906; H 0.217 3.675 2.233; H 0.362 1.227 2.615; H 3.069 2.437 1.904; H 2.236 2.623 3.457; H 2.807 1.027 2.942"}}, {"species": "Ge(OiPr)3", "name": "triisopropoxogermanium", "formula": "C9H21GeO3", "spin": "doublet", "⟨S²⟩_in_ωB97M-V": 0.754, "starts_relaxed": {"by the learned potential": 48, "by DFT, until clearly higher": 2}, "in_PBE0-D3(BJ)": {"bonds_to_the_centre": [{"ligand": "OiPr", "count": 2, "distances_Å": {"Ge–O": 1.776}, "bond_order": 0.84, "relaxed_force_constant_N_per_m": 340, "ligand's_intrinsic_charge_e": -0.38}, {"ligand": "OiPr", "count": 1, "distances_Å": {"Ge–O": 1.788}, "bond_order": 0.83, "relaxed_force_constant_N_per_m": 315, "ligand's_intrinsic_charge_e": -0.38}], "angles_degrees": {"O–Ge–O": [104, 106, 110]}, "centre's_charge_e": {"intrinsic": 1.17, "Bader": 1.79}, "centre's_intrinsic_spin_population": 0.61, "dipole_moment_D": 1.05, "highest_filled_level_eV": -6.24, "orbital_gap_eV": 3.21, "zero_point_energy_kJ_per_mol": 773.1, "entropy_at_298_K_J_per_mol_K": 584, "strongest_harmonic_infrared_bands_[cm⁻¹,km/mol]": [[863, 102], [983, 149], [995, 200], [1143, 312], [3131, 129]], "atoms_Å": "Ge 0.000 0.000 0.000; C -2.980 0.307 1.461; C -1.747 1.066 1.910; C -1.764 1.358 3.395; O -0.562 0.316 1.655; H -3.036 -0.658 1.970; H -3.884 0.874 1.688; H -2.958 0.131 0.383; H -1.692 2.010 1.355; H -1.815 0.427 3.962; H -0.860 1.891 3.690; H -2.629 1.972 3.653; C 0.073 3.325 -2.233; C 0.164 1.819 -2.121; C -0.463 1.115 -3.307; O -0.501 1.452 -0.917; H 0.579 3.674 -3.135; H 0.537 3.801 -1.368; H -0.973 3.636 -2.279; H 1.222 1.534 -2.051; H 0.030 1.406 -4.237; H -0.379 0.031 -3.204; H -1.522 1.371 -3.379; C 2.468 2.009 1.106; C 2.491 0.495 1.179; C 3.896 -0.062 1.116; O 1.773 -0.070 0.078; H 1.444 2.385 1.151; H 3.025 2.443 1.938; H 2.921 2.349 0.172; H 2.019 0.179 2.116; H 4.494 0.312 1.950; H 3.878 -1.151 1.163; H 4.379 0.234 0.183"}}, {"species": "OiPr", "name": "isopropoxyl radical", "formula": "C3H7O", "smiles": "CC(C)[O]", "spin": "doublet", "⟨S²⟩_in_ωB97M-V": 0.754}], "run_times": ["search over shapes, conformers and spins, with the learned potential OrbMol-v2, 3 runs (11 to 45 atoms): 14 to 816 s each on 4 vCPUs (AMD EPYC).", "PBE0-D3(BJ) relaxations and vibrations, in the DFT code, 2 runs (34 to 45 atoms): 622 to 702 s each on 16 vCPUs (AMD EPYC).", "single points in four functionals, with PBE0's charges and bond orders, in the DFT code, 2 runs (34 to 45 atoms): 179 to 296 s each on 16 vCPUs (AMD EPYC).", "PBE0-D3(BJ) relaxations and vibrations, in the DFT code (11 atoms): 35 s on 4 vCPUs (AMD EPYC).", "single points in four functionals, with PBE0's charges and bond orders, in the DFT code (11 atoms): 49 s on 4 vCPUs (AMD EPYC).", "PBE0-D3(BJ) single points of the two unrelaxed fragments, in the DFT code (34 atoms): 11 s on 16 vCPUs (AMD EPYC)."]}